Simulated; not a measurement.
{"formula": "SrPdIrO6", "space_group": "P-31c", "property": "lattice thermal conductivity", "of": {"temperature_K": 600}, "method": {"name": "the phonons' Boltzmann equation with three-phonon, four-phonon and isotope scattering but none by spins, and wave-like tunnelling between branches, on forces from r²SCAN", "program": "The DFT code, phono3py 4.13 and FourPhonon 1.3, with our own scripts for the force constants", "known_error": "In our test of r²SCAN near 300 K on 44 crystals that are bonded in three dimensions, it lay typically 13% above single crystals' measured values and 50% above polycrystals', and one in ten was off by a factor of 2. None of those was a metal or a magnet, or held hydrogen."}, "notes": ["The crystal is taken as perfectly ordered, and any mixing of its elements on one kind of site, as in a solid solution, would usually lower the conductivity, and greatly if their masses differ widely.", "The conductivity is a mean over directions, for the perfect lattice as it is at 0 K, whether or not that survives to this temperature.", "The force constants were fitted to the forces in 76 randomly displaced supercells, with Born charges found by perturbation theory with PBEsol+U, on the crystal as relaxed in that, with a U of 2.5 eV on Ir.", "The forces are those of the antiferromagnetic state that was calculated, at 0 K. Heat that the spins carry is left out, and so is their scattering of phonons. That scattering would lower the lattice's part, above all where the spins are disordered. In our test at 300 K, MnF₂, MnO and MnTe, and NiO and Fe₂O₃ with a U, came out at 0.7 to 1.4 times their measured conductivities, but Cr₂O₃ at 3.4 times.", "The strongest bonds set the cubic forces' share, which says little of a loosely held atom.", "The carriers' medians are weighted by the heat that each mode carries, and that of the free path needn't be the product of the other two. These medians follow whichever modes still carry the heat, so more scattering can raise them.", "The carriers' speed along a direction is only its part that way, and the figures that name no direction are of the mean.", "Branches are counted from the lowest at each wavevector.", "The phonons' mesh has 405 wavevectors, and a listed mode's share of the heat is that of all its equivalent wavevectors together. The modes nearest Γ also stand for the longer waves that the mesh misses, so their shares, and those of the lowest frequencies, depend on the mesh.", "Tunnelling between branches is in the conductivity, and is left out of the shares of the heat and of the medians.", "The heat capacity and the diffusivity too are the vibrations' alone.", "Wavevectors q are in the reciprocal axes of the conventional cell.", "The values leave out spin–orbit coupling.", "The remaining notes are on the crystal's structure and ground state.", "The magnetic orders were compared without spin–orbit coupling, which is strong on Ir, and can change which is lowest.", "r²SCAN can choose the wrong magnetic order, or give one to a crystal that really has none."], "caution": "Some of these results are doubtful; see the notes after them.", "structure": {"cell": {"a": 5.199, "c": 10.728}, "sites": [["Sr", "2b", 0, 0, 0], ["Pd", "2c", "1/3", "2/3", 0.25], ["Ir", "2d", "2/3", "1/3", 0.25], ["O", "12i", 0.0093, 0.3746, 0.6504]], "relaxed_in": "r²SCAN", "starting_structure": "a calculated one from the Alexandria database"}, "values": {"conductivity_W_per_m_K": 3.1, "conductivity_by_axis_W_per_m_K": {"a": 3.8, "b": 3.8, "c": 1.7}, "isotopically_pure_conductivity_W_per_m_K": 3.1, "conductivity_in_100_nm_grains_W_per_m_K": 2.6, "conductivity_by_axis_within_one_100_nm_grain_W_per_m_K": {"a": 3.2, "b": 3.2, "c": 1.4}, "frequency_below_which_heat_is_carried_in_100_nm_grains_cm-1": {"50%": 70, "90%": 200}, "percent_of_heat_by_the_lowest_three_branches_in_100_nm_grains": 46, "lattice_thermal_diffusivity_mm2_per_s": 1.1, "isochoric_heat_capacity_MJ_per_m3_K": 2.74, "heat_carriers": {"median_free_path_nm": 11, "median_speed_km_per_s": 2.4, "median_lifetime_ps": 5.0, "percent_of_heat_capacity_that_carries_half_the_heat": 1.9}, "heat_carriers_along_the_best_direction": {"median_speed_km_per_s": 1.9, "median_lifetime_ps": 4.9, "percent_of_heat_capacity_that_carries_half_the_heat": 1.2}, "heat_carriers_along_the_worst_direction": {"median_speed_km_per_s": 1.6, "median_lifetime_ps": 6.2, "percent_of_heat_capacity_that_carries_half_the_heat": 0.69}, "frequency_below_which_heat_is_carried_cm-1": {"50%": 65, "90%": 165}, "percent_of_heat_by_frequency_cm-1": {"0 to 25": 6, "25 to 50": 26, "50 to 75": 29, "75 to 100": 20, "100 to 125": 4, "125 to 150": 3, "150 to 175": 4, "175 to 200": 0, "200 to 225": 3, "225 to 250": 1, "over 250": 4}, "percent_of_heat_by_branch": {"1": 14, "2": 16, "3": 23, "4": 11, "5": 11, "6": 8, "7 to 54": 18}, "modes_that_carry_the_most_heat": [{"branch": 3, "at": "q = (1/9, 0, 0)", "equivalent_wavevectors": 6, "frequency_cm-1": 46, "speed_km_per_s": 5.4, "lifetime_ps": 17, "percent_of_heat": 8.6}, {"branch": 3, "at": "q = (1/9, 0, 1/5)", "equivalent_wavevectors": 12, "frequency_cm-1": 51, "speed_km_per_s": 4.9, "lifetime_ps": 6.3, "percent_of_heat": 4.2}, {"branch": 2, "at": "q = (1/9, 0, 1/5)", "equivalent_wavevectors": 12, "frequency_cm-1": 27, "speed_km_per_s": 2.8, "lifetime_ps": 13, "percent_of_heat": 2.7}, {"branch": 1, "at": "q = (1/9, 0, 1/5)", "equivalent_wavevectors": 12, "frequency_cm-1": 24, "speed_km_per_s": 2.4, "lifetime_ps": 16, "percent_of_heat": 2.5}, {"branch": 3, "at": "q = (0, 0, 1/5)", "equivalent_wavevectors": 2, "frequency_cm-1": 25, "speed_km_per_s": 3.9, "lifetime_ps": 34, "percent_of_heat": 2.3}, {"branch": 5, "at": "q = (1/9, 1/9, 0)", "equivalent_wavevectors": 6, "frequency_cm-1": 76, "speed_km_per_s": 5.0, "lifetime_ps": 6.8, "percent_of_heat": 1.9}, {"branch": 5, "at": "q = (1/9, 0, 2/5)", "equivalent_wavevectors": 12, "frequency_cm-1": 63, "speed_km_per_s": 3.8, "lifetime_ps": 5.5, "percent_of_heat": 1.7}, {"branch": 2, "at": "q = (1/9, 0, 0)", "equivalent_wavevectors": 6, "frequency_cm-1": 25, "speed_km_per_s": 3.0, "lifetime_ps": 9.8, "percent_of_heat": 1.5}], "heat_capacity_weighted_anharmonic_linewidth_percent_of_frequency": 2.2, "cubic_forces_at_classical_thermal_displacements_percent_of_harmonic": 20, "four_phonon_percent_of_heat_carrying_phonons_scattering": 10, "tunnelling_percent_of_conductivity": 9}, "ground_state": {"method": "r²SCAN", "program": "dft", "energy_above_hull_meV_per_atom": 0, "magnetic_order": "antiferromagnetic"}, "notes_on_the_results": {"notes": ["The conductivity would be 10% higher without four-phonon scattering, and unchanged in the relaxation-time approximation.", "Our own correction for the longest sound waves, which phono3py's mesh samples poorly, gives 10% of the conductivity.", "The grains' walls are taken to scatter every phonon. The conductivity in grains includes 0.29 W/(m K) of tunnelling, which was calculated again with the walls' scattering added to the modes' widths. The values by axis within one grain include tunnelling.", "Tunnelling isn't calculated again for the mean values without four-phonon scattering and with one isotope of each element, but is held at 0.29 W/(m K).", "By the fitted force constants, the lowest optical mode at Γ is 57 cm⁻¹, moving the atoms mostly perpendicular to c, with 50% of its kinetic energy on Ir, 27% on Pd and 24% on O; and the lowest mode of the waves that double the cell, at A, is 38 cm⁻¹, moving the atoms mostly perpendicular to c, with 43% of its kinetic energy on Ir, 23% on Pd, 21% on O and 13% on Sr. Under 40 cm⁻¹ the fit can be off by tens of cm⁻¹, and can hide a weak instability. A mode can be low because its atoms are heavy, so these shares needn't show which atom is held most loosely.", "A separate calculation of its harmonic spectrum, by frozen waves, found no imaginary mode at its own wavevectors.", "The remaining notes are on the crystal's structure and ground state.", "Without a U, the gap in r²SCAN of a compound with moments on an open d shell can be several times too narrow."]}, "run_times": {"this_property": ["Drawing of randomly displaced supercells: 3 s on 4 vCPUs (AMD EPYC).", "r²SCAN single point, 82 runs (spin-polarised): from 15 s (54 atoms, 2×2×2 k-mesh) to 87 s (90 atoms, 8 k-points) on 16 vCPUs, summing to 52 min.", "PBEsol+U single point, 14 runs (18 atoms, spin-polarised): from 9 s (32 k-points, light settings) to 39 s (256 k-points) on 4 vCPUs (AMD EPYC), summing to 5.5 min.", "PBEsol+U search for the lowest filling of the orbitals, 2 runs (18 atoms, 12 k-points, spin-polarised, light settings): 7 to 9 s each on 4 vCPUs (AMD EPYC).", "PBEsol+U relaxation (18 atoms, 75 k-points, spin-polarised, 5 steps): 15 s on 16 vCPUs (AMD EPYC).", "PBEsol+U single point with band energies, 3 runs (18 atoms, 196 k-points, spin-polarised): from 18 s (bands at 37 k-points) to 29 s (bands at 87 k-points) on 16 vCPUs (AMD EPYC), summing to 66 s.", "PBEsol+U DFPT permittivity and Born charges with their ground state (18 atoms, 196 k-points, further k-points of its own for the field's response, spin-polarised): 86 s on 16 vCPUs (AMD EPYC).", "phono3py and FourPhonon, phonon Boltzmann transport with three-phonon scattering and randomly sampled four-phonon processes, after a fit of force constants to given forces (18 atoms, 405 three-phonon q-points): 4.6 min on 16 vCPUs (AMD EPYC).", "Together these used 16 vCPU-hours."]}}